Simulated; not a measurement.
{"formula": "RaFe2(PO4)2", "space_group": "P-1", "property": "relaxed structure and formation energy", "method": {"name": "r²SCAN+U (U = 2.5 eV on Fe)", "program": "dft", "known_error": "On oxides and halides with a U in our tests, it missed measured formation enthalpies by 0.03 eV per atom and volumes by 1% on average."}, "notes": ["DFT took every step of the relaxation. No distortion of lower symmetry was looked for, except any that an order of spins or orbitals brings, so the crystal may be unstable against one.", "The values with spin–orbit coupling rest on a further run, with no atom moved and the spins started along c. All the others leave it out.", "The hull is built from a list of measured and predicted phases of these elements, in the same method. Most of those were relaxed by a learned potential and then loosely by DFT, which in a few left the potential's cell as it was.", "The energies of the metals with a U, and of O₂, F₂ and Cl₂, each have a shift that is fitted to measured formation enthalpies.", "A label such as O1 counts that element's sites, in the structure's order.", "The crystal's structure is within 0.1 Å of space group R-3.", "The formation energy is relative to bcc Ra, Fe's fitted energy, black P (measured enthalpies usually start from red P or else from white P, which lies higher) and O₂'s fitted energy.", "Nearly all the compounds of Ra from which the hull is built are copies of like elements' compounds, so a missing competing phase is likelier than usual.", "Radium has no stable isotope, so this crystal is radioactive.", "Its gap is called direct or indirect in the zone of the magnetic cell, which is twice as large as the crystal's primitive cell and folds its bands.", "In our tests on oxides, the gap in r²SCAN with a U missed measured ones by 0.5 eV on average, and was about as often too wide as too narrow.", "r²SCAN+U can choose the wrong magnetic order, or give one to a crystal that really has none."], "caution": "Some of these results are doubtful; see the notes after them.", "values": {"formation_energy_eV_per_atom": -2.519, "energy_above_hull_meV_per_atom": 0, "band_gap_eV": 2.72, "gap_is_direct": true, "least_direct_gap_eV": 2.72, "density_g_per_cm3": 5.23, "volume_Å3_per_atom": 12.88, "magnetic_order": "antiferromagnetic", "kind_of_order_is_decided_in_this_method": true, "net_moment_μB_per_formula_unit": 0.0, "formation_energy_with_spin_orbit_eV_per_atom": -2.518, "band_gap_with_spin_orbit_eV": 2.71, "dimensions_of_bonding": 3, "is_polar": false, "nearest_neighbours_Å": {"P–O": 1.52, "Fe–O": 2.11, "Ra–O": 2.92}, "neighbours": {"Ra": "12 O at 2.92 to 3.24 Å", "Fe": "6 O at 2.11 to 2.17 Å and 3 Fe (1 at 2.80, 1 at 2.85 and 1 at 2.86 Å) [FeO₆ octahedron, angles 85 to 97°]", "P": "4 O (1 at 1.52, 2 at 1.55 and 1 at 1.56 Å)", "O1, O2 and O4": "1 P at 1.55 to 1.56 Å, 2 Fe at 2.11 to 2.17 Å and 1 Ra at 3.23 to 3.24 Å", "O3": "1 P at 1.52 Å and 3 Ra (1 at 2.92, 1 at 2.93 and 1 at 2.94 Å)"}, "shortest_distances_of_other_pairs_Å": {"Ra–P": 3.61}, "lowest_mixture_of_other_formulas": [{"formula": "Fe3(PO4)2", "space_group": "P2_1/c", "share_of_atoms": 0.667, "formation_energy_eV_per_atom": -2.156, "structure_is_from": "the Materials Project"}, {"formula": "Ra3(PO4)2", "space_group": "R-3m", "share_of_atoms": 0.333, "formation_energy_eV_per_atom": -3.165, "structure_is_by_analogy": true}], "energy_above_that_mixture_meV_per_atom": -27}, "structure": {"cell": {"a": 4.891, "b": 4.925, "c": 8.508, "alpha": 89.74, "beta": 106.78, "gamma": 120.04}, "sites": [["Ra", "1a", 0, 0, 0], ["Fe", "2i", 0.3366, 0.1679, 0.5089], ["P", "2i", 0.1463, 0.5746, 0.7201], ["O", "2i", 0.0925, 0.8482, 0.6567], ["O", "2i", 0.191, 0.7493, 0.3432], ["O", "2i", 0.2728, 0.6373, 0.909], ["O", "2i", 0.4098, 0.567, 0.6559]], "relaxed_in": "r²SCAN+U (U = 2.5 eV on Fe)", "before_relaxation": {"source": "a guess, made by putting other elements into another crystal's structure, with its cell estimated from like compounds, by learned potentials and a fit to DFT's volumes", "space_group": "P-1", "cell": {"a": 4.79, "b": 4.838, "c": 8.387, "alpha": 90.67, "beta": 105.38, "gamma": 119.66}, "sites": [["Ra", "1a", 0, 0, 0], ["Fe", "2i", 0.3237, 0.1406, 0.5058], ["P", "2i", 0.1559, 0.5727, 0.7262], ["O", "2i", 0.1004, 0.8489, 0.665], ["O", "2i", 0.1852, 0.7543, 0.3325], ["O", "2i", 0.2883, 0.6387, 0.9166], ["O", "2i", 0.4116, 0.5564, 0.6499]]}}, "notes_on_the_results": {"notes": ["Through its 12 O, Ra shares faces with 2 Fe, edges with 6 Ra and 6 P, and corners with 6 Fe. Through its 6 O, Fe shares a face with 1 Ra, edges with 3 Fe, and corners with 3 Ra and 6 P. Through its 4 O, P shares edges with 3 Ra, and corners with 6 Fe.", "No other structure of this formula was found to lie lower.", "Occupations of the d shells' natural orbitals, out of 1 for each spin, with U = 2.5 eV on Fe: Fe, majority 1.00 × 3, 0.99 × 2 and minority 0.98, 0.10, 0.09, 0.04 × 2.", "The electrons with a U may settle in several states, and this is the lowest that a search found in this cell."]}, "run_times": {"relaxation_and_ground_state": ["r²SCAN+U single point, 5 runs: from 25 s (26 atoms, 16 k-points, spin-polarised, light settings) to 96 s (13 atoms, 60 k-points, spin-polarised) on 4 vCPUs (Intel Xeon), summing to 4.1 min.", "r²SCAN+U single point, 27 runs (spin-polarised): from 10 s (13 atoms, 90 k-points, light settings) to 3.2 min (26 atoms, 128 k-points) on 16 vCPUs, summing to 15 min.", "r²SCAN+U relaxation, 5 runs (spin-polarised): from 2.3 min (13 atoms, 108 k-points, 14 steps) to 13 min (52 atoms, 18 k-points, 12 steps) on 16 vCPUs, summing to 28 min.", "r²SCAN+U search for the lowest filling of the orbitals (26 atoms, 12 k-points, spin-polarised, light settings): 96 s on 4 vCPUs (Intel Xeon).", "r²SCAN+U single point with band energies, 3 runs (26 atoms, spin-polarised): from 20 s (16 k-points, bands at 14 k-points) to 5.1 min (128 k-points, bands at 136 k-points) on 16 vCPUs (Intel Xeon), summing to 7.3 min.", "r²SCAN+U+SOC single point with band energies (26 atoms, 16 k-points, bands at 14 k-points): 2.5 min on 16 vCPUs (AMD EPYC).", "Together these used 15 vCPU-hours."]}}